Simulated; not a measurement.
{"step": "HCO* → CH* + O*", "face": "CoSi(100)", "about": "Part of a network of reactions for the thermal atomic layer deposition of CoSi on itself. The slab was cut from the crystal at rev-vdW-DF2's lattice (a = 4.419 Å), and is 7.5 Å thick, with its lowest 50% of atoms held and Co and Si outermost. In rev-vdW-DF2 it had the lowest surface energy, by only 1 to 3%, of 29 endings of 6 low-index faces that aren't polar, each in its smallest cell, at chemical potentials midway between those of the film's equilibria with its two neighbouring solids. In rev-vdW-DF2's tests of this slab with Cl, CO and an adatom, a finer k-mesh than the energies' moved an energy of adsorption by up to 0.008 eV (0.5%), a wider cell (where the site was the same) by 0.005 eV (0.3%), and more held layers by 0.01 eV (0.7%), where the percentages are of those energies' mean size. The clean slab has no moment in rev-vdW-DF2, but r²SCAN+rVV10 has a magnetic state that is 20 meV an atom lower, which isn't used.", "method": "Plane-wave PAW DFT in our DFT code. rev-vdW-DF2 made the structures and vibrations, from starts that learned potentials proposed, and r²SCAN+rVV10, optB88-vdW and RPBE are single points on those structures. optB88-vdW is close kin to rev-vdW-DF2, so their agreement shows little, and RPBE has no dispersion, so it binds large fragments too weakly. A star marks what is adsorbed. Each fragment is alone in its cell on a clean face, where a film that grows is crowded and rough. Energies are electronic, with no zero-point energy unless they say so. The slab is Co48Si48, with its lowest 48 atoms held, in a cell of 1.17 nm² by 22.5 Å, with a dipole correction. Its k-mesh is 2×2 shifted for structures and 3×3 for energies, which are extrapolated from a Gaussian smearing of 0.2 eV. Each energy had a search for lower electronic states. rev-vdW-DF2's also tested for a magnet, and the other methods have spin only where it found one. Wavenumbers are with the slab held still, so by the reduced mass the stretch of a bond to one of its atoms is too low, by up to about half where that atom is much the lighter. Reactants and products are each at their lowest found, and apart, from runs that aren't among those timed here. Atoms count as bonded within 1.22 times the sum of their covalent radii plus 0.1 Å, and hollows of different stacking aren't told apart.", "search": "The learned potential PET-MAD began 18 scans and 40 guesses with the bonds half made, and refined the lowest, which it also tried at 24 other places. Another learned potential climbed from 32 copies of the lowest tops. DFT tried 3 of the lowest paths, and a lower one may exist. Moves between sites and conformers are taken to be faster than the step. One calculator jumped between all these structures, which is the likely cause of any warning on its trajectory's energy.", "known_errors": ["Against 15 barriers of small molecules on Ru, Rh, Ir and NiAl, derived from measurements (three are those of functionals that match molecular beams, one of them RPBE), the mean absolute error was 0.41 eV (46% of the mean size) in rev-vdW-DF2, 0.50 (55%) in r²SCAN+rVV10, 0.35 (39%) in optB88-vdW and 0.16 (18%) in RPBE. On average rev-vdW-DF2 put the 7 from the gas 0.56 eV (77%) too low, the 5 splittings on the surface 0.29 eV (31%) too low and the 3 recombinations 0.28 eV (22%) too high. In rev-vdW-DF2, 29 differences between them of over 0.2 eV (0.87 on average) were 58% off, and 86% had the right sign. So rev-vdW-DF2 missed our pass mark (0.2 eV and 25%, with differences under 50% off and 85% right in sign). RPBE met it. Trends between faces are barely tested. No measured case had a halogen, a precursor or a large ligand, or was on Mo or a silicide.", "A random 162 steps were searched again on PET-MAD alone, about three times as hard and from another seed. In rev-vdW-DF2 its top was over 0.1 eV lower (about 14% of a typical barrier) in 24, and that much higher in 11. Only 10 of the lower ones were converged saddles that lead to the products, and those were at most 0.5 eV lower.", "As a test of the program alone, VASP made r²SCAN+rVV10 single points on the same structures for 1099 steps of smaller fragments without spin. Its barriers differed from our DFT code's by a mean 0.004 eV (0.6% of their mean size), and by at most 0.03."], "outcome": "The top is a saddle that was converged on DFT's forces, with a negative curvature along its mode. DFT relaxations from its two sides gave the structures before and after it. Those could stop at 0.05 eV/Å, so either may be a shelf and no true minimum.", "top_above_the_reactants_eV": {"rev-vdW-DF2": 0.81, "r²SCAN+rVV10": 0.77, "optB88-vdW": 0.85, "RPBE": 0.93, "range": "0.16 eV, 19% of their mean size (0.08 eV without RPBE)"}, "reaction_energy_eV": {"rev-vdW-DF2": -0.41, "r²SCAN+rVV10": -0.56, "optB88-vdW": -0.47, "RPBE": -0.11, "range": "0.45 eV, 116% of their mean size (0.15 eV without RPBE)", "signs": "agree"}, "rates": {"about": "By transition-state theory, at kT/h over the highest in free energy of the top and the two sides, with no tunnelling, diffusion or count of equivalent paths. Where two fragments meet, a constant is per site, and is to be multiplied by both coverages. The adsorbate's atoms vibrate harmonically on a rigid slab, with imaginary modes and those under 50 cm⁻¹ raised to that, which understates the entropy of what is loosely bound.", "°C": [200, 300, 400], "forward": {"rev-vdW-DF2_zero_point_change_to_the_top_eV": -0.06, "rev-vdW-DF2_prefactor_over_the_top_at_300_°C_per_s": "4.2e+12", "log10_rate_constant_per_s": {"rev-vdW-DF2": [4.5, 6.0, 7.0], "r²SCAN+rVV10": [5.0, 6.4, 7.4], "optB88-vdW": [4.2, 5.7, 6.7], "RPBE": [3.2, 4.9, 6.1], "range": [1.8, 1.5, 1.3], "range_without_RPBE": [0.8, 0.7, 0.7]}}, "backward": {"rev-vdW-DF2_zero_point_change_to_the_top_eV": -0.03, "rev-vdW-DF2_prefactor_over_the_top_at_300_°C_per_s": "9.1e+12", "log10_rate_constant_per_s": {"rev-vdW-DF2": [0.2, 2.5, 4.1], "r²SCAN+rVV10": [-0.8, 1.6, 3.3], "optB88-vdW": [-0.8, 1.6, 3.3], "RPBE": [2.1, 4.0, 5.4], "range": [2.9, 2.4, 2.1], "range_without_RPBE": [1.0, 0.9, 0.8]}}}, "in_rev-vdW-DF2": {"apart": {"HCO*": "C to 1 Co and 1 Si; O to 1 Si", "CH*": "C to 2 Co and 2 Si", "O*": "O to 1 Co and 2 Si"}, "along_the_path": {"before": {"eV_against_the_top_on_the_structures_mesh": -0.18, "parting_C1–O3_Å": 1.47, "bonded": "C to 2 Co and 1 Si; O to 1 Si"}, "top": {"eV_against_the_top_on_the_structures_mesh": 0.0, "parting_C1–O3_Å": 1.89, "bonded": "C to 2 Co and 1 Si; O to 1 Co and 1 Si"}, "after": {"eV_against_the_top_on_the_structures_mesh": -0.41, "parting_C1–O3_Å": 2.78, "bonded": "C to 2 Co and 2 Si; O to 1 Co and 1 Si"}}, "at_the_top": {"bonds_to_the_slab_Å": {"C1–Co(s)": [1.88, 1.91], "C1–Si(s)": [2.09], "O3–Si(s)": [1.67], "O3–Co(s)": [2.02]}, "own_bonds_Å": {"C1–H2": 1.09}, "bader_charge_e": -1.57, "bader_charges_e": {"C1": -0.48, "H2": 0.1, "O3": -1.2}, "work_function_eV": {"clean": 4.79, "with_it": 4.88}, "d_band_centre_of_the_bonded_atoms_when_clean_eV": -1.15, "moment_of_the_cell_μB": 0.61, "largest_move_of_a_slab_atom_Å": 0.29, "wavenumbers_cm-1": "310i 258 308 418 581 661 686 942 3045", "structure_Å": "C1 0.00 0.00 0.91; H2 0.30 0.32 1.91; O3 -1.84 0.13 1.30; Co(s) 0.04 0.90 -0.78; Si(s) -1.66 -0.89 -0.01; Co(s) 0.56 -1.52 -0.05; Co(s) -2.53 1.54 0.03"}}, "doubts": ["Some of these results are doubtful; see the notes after them."], "notes_on_the_results": {"doubts": ["The top has a moment, but r²SCAN+rVV10 would make the whole slab a magnet. So that method ran without spin, and its energy includes rev-vdW-DF2's change with spin, of -0.02 eV."]}, "run_times": ["a search for a fragment's poses with the learned potential PET-MAD (99 atoms): 249 s on 16 vCPUs (AMD EPYC).", "a search for a step's saddles with the learned potential PET-MAD (99 atoms): 890 s on 16 vCPUs (AMD EPYC).", "rev-vdW-DF2 search for a saddle and its ends in our DFT code, with the learned potential PET-MAD choosing the steps (99 atoms): 1,057 s on 16 vCPUs (AMD EPYC).", "rev-vdW-DF2 relaxation of a slab in our DFT code (96 atoms): 26 s on 16 vCPUs (AMD EPYC).", "rev-vdW-DF2 single point on a slab in our DFT code, with a search for lower electronic states, 4 runs (96 to 99 atoms): 20 to 1,007 s each on 16 vCPUs (AMD EPYC).", "r²SCAN+rVV10 single point on a slab in our DFT code, with a search for lower electronic states, 2 runs (96 to 99 atoms): 140 to 243 s each on 16 vCPUs (AMD EPYC).", "optB88-vdW single point on a slab in our DFT code, with a search for lower electronic states, 2 runs (96 to 99 atoms): 38 to 2,197 s each on 16 vCPUs (AMD EPYC).", "RPBE single point on a slab in our DFT code, with a search for lower electronic states, 2 runs (96 to 99 atoms): 33 to 894 s each on 16 vCPUs (AMD EPYC).", "searches for saddles and their ends with a learned potential, and not DFT (99 atoms): 10 s on one shared H100.", "rev-vdW-DF2 force constants of an adsorbate by finite differences in our DFT code (99 atoms): 482 s on 16 vCPUs (AMD EPYC)."]}